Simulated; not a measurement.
{"formula": "BaRuO3", "space_group": "P6_3/mmc", "property": "lattice thermal conductivity", "of": {"temperature_K": 300}, "method": {"name": "the phonons' Boltzmann equation with three-phonon, four-phonon and isotope scattering but none by electrons or spins, and wave-like tunnelling between branches, on forces from r²SCAN", "program": "The DFT code, phono3py 4.13 and FourPhonon 1.3, with our own scripts for the force constants", "known_error": "In our test on six metals, against the lattice's part in published calculations that have the electrons' scattering, three came within 15% and three were about 2 to 4 times too high, and four carbides and nitrides that we checked for their high values were 4 to 9 times too high."}, "notes": ["The conductivity is a mean over directions, for the perfect lattice as it is at 0 K, whether or not that survives to this temperature.", "The force constants were fitted to the forces in 42 randomly displaced supercells, without the long-range forces of Born charges, which need a gap.", "The forces are those of the ferromagnetic state that was calculated, at 0 K. Heat that the spins carry is left out, and so is their scattering of phonons. That scattering would lower the lattice's part, above all where the spins are disordered.", "In r²SCAN the crystal has no gap, or one of under 0.1 eV. Heat that electrons carry, which is most of a good metal's, is left out, and so is their scattering of phonons. In our test, InAs, InSb and black phosphorus, whose calculated gaps are under 0.1 eV, came within 13% of their measured conductivities. Cu, TiC and θ-TaN came within 15% of the lattice's part in published calculations that have that scattering, but W was 4 times as high. Al was about 2 to 3.5 times as high as published even without it. TiN, HfN, TaC and NbC, which were checked for their high values, were 4 to 9 times as high as published lattice parts.", "The strongest bonds set the cubic forces' share, which says little of a loosely held atom.", "The carriers' medians are weighted by the heat that each mode carries, and that of the free path needn't be the product of the other two. These medians follow whichever modes still carry the heat, so more scattering can raise them.", "Branches are counted from the lowest at each wavevector.", "The phonons' mesh has 147 wavevectors, and a listed mode's share of the heat is that of all its equivalent wavevectors together. The modes nearest Γ also stand for the longer waves that the mesh misses, so their shares, and those of the lowest frequencies, depend on the mesh.", "Tunnelling between branches is in the conductivity, and is left out of the shares of the heat and of the medians. Tunnelling isn't calculated again for any figure in grains, with one isotope or without four-phonon scattering.", "The grains' walls are taken to scatter every phonon.", "The heat capacity and the diffusivity too are the vibrations' alone.", "The supercells' electrons are smeared by 0.2 eV, which weakens any anomaly that comes from the Fermi surface.", "Wavevectors q are in the reciprocal axes of the conventional cell.", "The remaining notes are on the crystal's structure and ground state.", "The measured crystal that matches it was made under high pressure, and may be only metastable at normal pressure.", "Without a U, r²SCAN can turn an insulating oxide or halide with moments into a metal.", "r²SCAN can give a metal moments that are too large, or that the real one lacks, and can choose the wrong order."], "caution": "The crystal's structure or ground state is in some doubt; see the notes after the results.", "structure": {"cell": {"a": 5.744, "c": 14.124}, "sites": [["Ba", "2b", 0, 0, 0.25], ["Ba", "4f", "1/3", "2/3", 0.0906], ["Ru", "2a", 0, 0, 0], ["Ru", "4f", "1/3", "2/3", 0.6564], ["O", "6h", 0.5148, 0.0296, 0.25], ["O", "12k", 0.1645, 0.329, 0.5801]], "relaxed_in": "r²SCAN", "starting_structure": "a measured one from the Crystallography Open Database"}, "values": {"conductivity_W_per_m_K": 2.8, "conductivity_by_axis_W_per_m_K": {"a": 3.0, "b": 3.0, "c": 2.5}, "isotopically_pure_conductivity_W_per_m_K": 2.9, "conductivity_in_100_nm_grains_W_per_m_K": 2.3, "lattice_thermal_diffusivity_mm2_per_s": 1.1, "isochoric_heat_capacity_MJ_per_m3_K": 2.56, "heat_carriers": {"median_free_path_nm": 17, "median_speed_km_per_s": 2.7, "median_lifetime_ps": 6.1, "percent_of_heat_capacity_that_carries_half_the_heat": 0.87}, "frequency_below_which_heat_is_carried_cm-1": {"50%": 58, "90%": 197}, "percent_of_heat_by_frequency_cm-1": {"0 to 50": 25, "50 to 100": 49, "100 to 150": 9, "150 to 200": 8, "200 to 250": 5, "250 to 300": 2, "over 300": 4}, "percent_of_heat_by_branch": {"1": 13, "2": 21, "3": 22, "4": 5, "5": 8, "6": 1, "7 to 90": 31}, "modes_that_carry_the_most_heat": [{"branch": 3, "at": "q = (1/7, 0, 0)", "equivalent_wavevectors": 6, "frequency_cm-1": 54, "speed_km_per_s": 5.2, "lifetime_ps": 14, "percent_of_heat": 12.2}, {"branch": 5, "at": "q = (1/7, 0, 1/3)", "equivalent_wavevectors": 12, "frequency_cm-1": 65, "speed_km_per_s": 4.5, "lifetime_ps": 6.1, "percent_of_heat": 7.1}, {"branch": 2, "at": "q = (1/7, 0, 1/3)", "equivalent_wavevectors": 12, "frequency_cm-1": 38, "speed_km_per_s": 2.9, "lifetime_ps": 13, "percent_of_heat": 6.4}, {"branch": 2, "at": "q = (1/7, 0, 0)", "equivalent_wavevectors": 6, "frequency_cm-1": 30, "speed_km_per_s": 3.1, "lifetime_ps": 15, "percent_of_heat": 4.8}, {"branch": 3, "at": "q = (0, 0, 1/3)", "equivalent_wavevectors": 2, "frequency_cm-1": 44, "speed_km_per_s": 5.1, "lifetime_ps": 18, "percent_of_heat": 4.8}, {"branch": 1, "at": "q = (1/7, 0, 1/3)", "equivalent_wavevectors": 12, "frequency_cm-1": 37, "speed_km_per_s": 3.0, "lifetime_ps": 6.7, "percent_of_heat": 3.5}, {"branch": 2, "at": "q = (1/7, 1/7, 1/3)", "equivalent_wavevectors": 12, "frequency_cm-1": 55, "speed_km_per_s": 2.6, "lifetime_ps": 7.8, "percent_of_heat": 2.5}, {"branch": 4, "at": "q = (1/7, 0, 1/3)", "equivalent_wavevectors": 12, "frequency_cm-1": 55, "speed_km_per_s": 2.5, "lifetime_ps": 8.1, "percent_of_heat": 2.0}], "heat_capacity_weighted_anharmonic_linewidth_percent_of_frequency": 3.2, "cubic_forces_at_classical_thermal_displacements_percent_of_harmonic": 18, "four_phonon_percent_of_heat_carrying_phonons_scattering": 14, "tunnelling_percent_of_conductivity": 17}, "ground_state": {"method": "r²SCAN", "program": "dft", "energy_above_hull_meV_per_atom": 0, "magnetic_order": "ferromagnetic"}, "notes_on_the_results": {"notes": ["The conductivity would be 16% higher without four-phonon scattering, and 1% lower in the relaxation-time approximation.", "Our own correction for the longest sound waves, which phono3py's mesh samples poorly, gives 14% of the conductivity.", "A separate calculation of its harmonic spectrum, by frozen waves, found no imaginary mode at its own wavevectors.", "The remaining notes are on the crystal's structure and ground state.", "The Ru ions lie on a symmetry axis and, by a rough count from the net moment, may have their d level partly filled, and no run started from a Jahn–Teller distortion that alternates from ion to ion. So r²SCAN could have missed a gap that needs such a distortion, or an order of the orbitals or charges.", "The ground state leaves out spin–orbit coupling, which is strong on Ru, and can change or remove the moments, and with them the order and any gap."]}, "run_times": {"this_property": ["Drawing of randomly displaced supercells: 3 s on 4 vCPUs (AMD EPYC).", "r²SCAN single point, 46 runs (spin-polarised): from 1.7 min (90 atoms, 18 k-points) to 7.9 min (150 atoms, 20 k-points) on 16 vCPUs, summing to 2.9 h.", "r²SCAN single point, 2 runs (150 atoms, 36 k-points, spin-polarised): 6.0 to 8.8 min each on 32 vCPUs.", "phono3py and FourPhonon, phonon Boltzmann transport with three-phonon scattering and randomly sampled four-phonon processes, after a fit of force constants to given forces (30 atoms, 147 three-phonon q-points): 4.6 min on 16 vCPUs (AMD EPYC).", "Together these used 55 vCPU-hours."]}}